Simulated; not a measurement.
{"formula": "Ce5N4F", "space_group": "C2/m", "property": "magnetic ground state among collinear orders", "method": {"name": "r²SCAN", "program": "dft", "known_error": "On compounds of Ce, Yb and the actinides in our tests, it told rightly whether a magnet has a net moment or is an antiferromagnet in 29 of 41, and gave moments to 30 of 43 that have no magnetic order. Its competing phases and elements may have used any of our builds. Put on one zero, their energies agreed within 0.13 meV per atom in nine of ten, but about one magnetic run in fifty ended in another state."}, "notes": ["The moments are spins alone, and a site's is that within a sphere whose radius is about 0.4 of its atom's shortest bond.", "A label such as Ce1 counts that element's sites, in the structure's order.", "r²SCAN leaves the 4f electron of trivalent Ce at the Fermi level, which can make an insulator a metal. A partly filled 4f shell has several states in r²SCAN, and a calculation can end in one that is up to 0.1 eV per atom above the lowest.", "r²SCAN can give a metal moments that are too large, or that the real one lacks, and can choose the wrong order.", "The moment on Ce is the spin alone, without the orbital moment, which opposes the spin and is usually larger."], "caution": "Some of these results are doubtful; see the notes after them.", "structure": {"cell": {"a": 11.973, "b": 3.591, "c": 8.873, "beta": 119.66}, "sites": [["Ce", "2a", 0, 0, 0], ["Ce", "4i", 0.2059, 0, 0.8094], ["Ce", "4i", 0.3954, 0, 0.6098], ["N", "4i", 0.1987, 0, 0.3042], ["N", "4i", 0.3967, 0, 0.0971], ["F", "2c", 0, 0, 0.5]], "relaxed_in": "r²SCAN", "starting_structure": "a calculated one from the Alexandria database"}, "values": {"magnetic_order": "antiferromagnetic", "kind_of_order_is_decided_in_this_method": true, "net_moment_μB_per_formula_unit": 0.0, "site_moments_μB": {"Ce1": [0.54, -0.54], "Ce2": [0.65, -0.65], "Ce3": [0.74, -0.74]}, "list_of_orders": [{"order": "the ground state's order (spins opposed in all of the Ce2–Ce2 pairs at 3.50 Å, all of the Ce1–Ce3 pairs at 3.53 Å, all of the Ce3–Ce3 pairs at 3.54 Å, none of the Ce1–Ce2 pairs at 5.11 Å, none of the Ce1–Ce3 pairs at 5.14 Å and none of the Ce2–Ce2 pairs at 5.27 Å)", "energy_meV_per_magnetic_atom": -13.8}, {"order": "spins opposed in half of the Ce2–Ce2 pairs at 3.50 Å, half of the Ce1–Ce3 pairs at 3.53 Å, half of the Ce3–Ce3 pairs at 3.54 Å, none of the Ce1–Ce2 pairs at 5.11 Å, none of the Ce1–Ce3 pairs at 5.14 Å and none of the Ce2–Ce2 pairs at 5.27 Å", "energy_meV_per_magnetic_atom": -12.6}, {"order": "spins opposed in half of the Ce2–Ce2 pairs at 3.50 Å, half of the Ce1–Ce3 pairs at 3.53 Å, half of the Ce3–Ce3 pairs at 3.54 Å, none of the Ce1–Ce2 pairs at 5.11 Å, all of the Ce1–Ce3 pairs at 5.14 Å and all of the Ce2–Ce2 pairs at 5.27 Å", "energy_meV_per_magnetic_atom": -8.6}, {"order": "spins opposed in none of the Ce2–Ce2 pairs at 3.50 Å, all of the Ce1–Ce3 pairs at 3.53 Å, none of the Ce3–Ce3 pairs at 3.54 Å, all of the Ce1–Ce2 pairs at 5.11 Å, all of the Ce1–Ce3 pairs at 5.14 Å and none of the Ce2–Ce2 pairs at 5.27 Å", "energy_meV_per_magnetic_atom": 0}]}, "ground_state": {"method": "r²SCAN", "program": "dft", "energy_above_hull_meV_per_atom": 8}, "notes_on_the_results": {"notes": ["By their coarse meshes of k-points, the list's energies can be several meV off.", "Spins are opposed in all of the Ce2–Ce2 pairs at 3.50 Å and in none of the Ce2–Ce3 pairs at 3.50 Å. The spins form alternating (101) layers, 2.6 Å apart. The pairs that N or F bridges at over 140° are Ce–N–Ce at 5.00 to 5.13 Å (175 to 179°), all parallel; and Ce–F–Ce at 5.27 Å (180°), all parallel.", "This is the lowest state found from 29 collinear starts. The list's distances and energies, per Ce, are from rougher runs with fewer k-points, on the structure relaxed from parallel spins. With the two compared states relaxed and with the full k-points, this state lies 13.9 meV per Ce below the state that parallel spins led to. Some spins of a parallel start turned over by themselves, so there is no relaxed parallel state to compare with. The list leaves out further states, from −7.2 up."]}}